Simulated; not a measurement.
{"formula": "Bi2CuMnO6", "space_group": "C2", "property": "relaxed structure and formation energy", "method": {"name": "r²SCAN+U (U = 1.7 eV on Mn)", "program": "dft", "known_error": "On oxides and halides with a U in our tests, it missed measured formation enthalpies by 0.03 eV per atom and volumes by 1% on average. Its competing phases and elements may have used any of our builds. Put on one zero, their energies agreed within 0.13 meV per atom in nine of ten, but about one magnetic run in fifty ended in another state."}, "notes": ["A learned potential took the relaxation's first steps, and DFT finished it. No distortion of lower symmetry was looked for, except any that an order of spins or orbitals brings, so the crystal may be unstable against one.", "The values with spin–orbit coupling rest on a further run, with no atom moved and the spins started along c. All the others leave it out. In our tests on four compounds of Pb, formation energies lay 0.12 eV per atom below measured enthalpies on average without the coupling, and 0.03 below with it.", "The hull is built from a list of measured and predicted phases of these elements, in the same method. Most of those were relaxed by a learned potential and then loosely by DFT, which in a few left the potential's cell as it was.", "The energies of the metals with a U, and of O₂, F₂ and Cl₂, each have a shift that is fitted to measured formation enthalpies.", "A label such as O1 counts that element's sites, in the structure's order.", "The formation energy is relative to rhombohedral Bi, fcc Cu, Mn's fitted energy and O₂'s fitted energy.", "Our list of phases has no other structure of this formula, so none was compared.", "r²SCAN binds monovalent Cu in oxides too weakly against divalent Cu and the metal, by about 0.1 eV for each Cu atom in our test against measurement. So it makes Cu₂O unstable against CuO and Cu, though the real one is stable.", "r²SCAN+U can choose the wrong magnetic order, or give one to a crystal that really has none."], "caution": "Some of these results are doubtful; see the notes after them.", "values": {"formation_energy_eV_per_atom": -1.367, "energy_above_hull_meV_per_atom": 71, "band_gap_eV": 0.83, "gap_is_direct": false, "least_direct_gap_eV": 0.93, "density_g_per_cm3": 8.76, "volume_Å3_per_atom": 11.99, "magnetic_order": "ferromagnetic", "kind_of_order_is_decided_in_this_method": false, "net_moment_μB_per_formula_unit": 4.0, "formation_energy_with_spin_orbit_eV_per_atom": -1.272, "band_gap_with_spin_orbit_eV": 0.82, "dimensions_of_bonding": 3, "is_polar": true, "nearest_neighbours_Å": {"Mn–O": 1.9, "Cu–O": 1.94, "Bi–O": 2.26}, "neighbours": {"Bi": "6 O at 2.26 to 2.66 Å [2 more O at 3.02 to 3.09 Å]", "Cu": "6 O (2 at 1.94, 2 at 1.99 and 2 at 2.40 Å) [CuO₆ octahedron, uneven bonds, angles 80 to 101°]", "Mn": "6 O (2 at 1.90 and 4 at 1.93 Å) [MnO₆ octahedron, angles 83 to 95°]", "O1": "1 Mn at 1.93 Å, 1 Cu at 1.99 Å (Mn–O–Cu 154°) and 2 Bi at 2.26 and 2.66 Å", "O2": "1 Mn at 1.93 Å, 1 Cu at 1.94 Å (Mn–O–Cu 151°) and 2 Bi at 2.30 and 2.58 Å", "O3": "1 Mn at 1.90 Å, 2 Bi at 2.32 and 2.41 Å and 1 Cu at 2.40 Å"}, "shortest_distances_of_other_pairs_Å": {"Bi–Mn": 3.18, "Bi–Cu": 3.23, "Bi–Bi": 3.62, "Cu–Mn": 3.75}, "lowest_mixture_of_other_formulas": [{"formula": "Bi2CuO4", "space_group": "P4/ncc", "share_of_atoms": 0.42, "formation_energy_eV_per_atom": -1.247, "structure_is_from": "the Materials Project"}, {"formula": "Bi3Mn3O11", "space_group": "Pn-3", "share_of_atoms": 0.34, "formation_energy_eV_per_atom": -1.637, "structure_is_by_analogy": true}, {"formula": "BiMn2O5", "space_group": "Pbam", "share_of_atoms": 0.16, "formation_energy_eV_per_atom": -1.814, "structure_is_from": "the Materials Project"}, {"formula": "CuO", "space_group": "C2/c", "share_of_atoms": 0.08, "formation_energy_eV_per_atom": -0.845, "structure_is_from": "the Materials Project"}], "energy_above_that_mixture_meV_per_atom": 71}, "structure": {"cell": {"a": 9.785, "b": 5.374, "c": 5.328, "beta": 121.11}, "sites": [["Bi", "4c", 0.2491, 0, 0.7263], ["Cu", "2a", 0, 0.0452, 0], ["Mn", "2b", 0, 0.5547, 0.5], ["O", "4c", 0.0532, 0.3079, 0.2998], ["O", "4c", 0.0569, 0.804, 0.3089], ["O", "4c", 0.218, 0.5826, 0.8008]], "relaxed_in": "r²SCAN+U (U = 1.7 eV on Mn)", "before_relaxation": {"source": "a calculated one from the Alexandria database", "space_group": "C2/m", "cell": {"a": 10.181, "b": 5.328, "c": 5.171, "beta": 115.35}, "sites": [["Bi", "4i", 0.2478, 0, 0.7244], ["Cu", "2a", 0, 0, 0], ["Mn", "2d", 0, 0.5, 0.5], ["O", "4i", 0.3062, 0, 0.2039], ["O", "8j", 0.0731, 0.2497, 0.3063]]}}, "notes_on_the_results": {"notes": ["The crystal's relaxation began in space group C2/m with 10 atoms in the primitive cell, and didn't keep that symmetry.", "Through its 6 O, Bi shares edges with 2 Bi, 2 Cu and 2 Mn, and corners with 2 Bi (Bi–O–Bi 113°), 2 Cu and 2 Mn. Through its 6 O, Cu shares edges with 4 Bi, and corners with 4 Bi and 6 Mn. Through its 6 O, Mn shares edges with 4 Bi, and corners with 4 Bi and 6 Cu.", "The magnetic order is undecided, since an order that lay near or below parallel spins in rougher runs has no final run on this structure.", "Occupations of the d shells' natural orbitals, out of 1 for each spin, with U = 1.7 eV on Mn: Mn, majority 0.99 × 3, 0.52 × 2 and minority 0.32, 0.28, 0.13, 0.12 × 2.", "The band gap runs from the top of the valence bands at the zone-boundary point k = (1, 0, −0.5) in the majority spin to the bottom of the conduction bands at the zone-boundary point k = (1, 0, 0) in the other. The least direct gap within one spin lies at a point near k = (0.7, 0, −0.07). Here k is in the reciprocal axes of the conventional cell.", "The crystal has moments on Cu, which has no U, and in our tests on such compounds the gap in r²SCAN+U was typically a third of HSE06's."]}, "run_times": {"relaxation_and_ground_state": ["The learned potential PET-OMat, first guess at the structure, which DFT may not use (10 atoms): 7 s on 4 vCPUs (AMD EPYC).", "r²SCAN+U single point, 7 runs (10 atoms): from 14 s (75 k-points, spin-polarised) to 26 s (6×6×6 k-mesh, spin-polarised, light settings) on 4 vCPUs (AMD EPYC), summing to 2.1 min.", "r²SCAN+U single point, 16 runs (spin-polarised): from 9 s (20 atoms, 90 k-points, light settings) to 53 s (20 atoms, 168 k-points) on 16 vCPUs (AMD EPYC), summing to 6.2 min.", "r²SCAN+U relaxation, 7 runs (spin-polarised): from 15 s (10 atoms, 162 k-points, 7 steps) to 1.9 min (20 atoms, 90 k-points, 11 steps) on 16 vCPUs (AMD EPYC), summing to 5.0 min.", "r²SCAN+U single point with band energies, 4 runs (10 atoms, spin-polarised): from 16 s (5×5×5 k-mesh, bands at 20 k-points) to 50 s (7×7×7 k-mesh, bands at 507 k-points) on 16 vCPUs (AMD EPYC), summing to 2.1 min.", "r²SCAN+U+SOC single point with band energies (10 atoms, 5×5×5 k-mesh, bands at 20 k-points): 1.9 min on 16 vCPUs (AMD EPYC).", "Together these used 4.2 vCPU-hours."]}}